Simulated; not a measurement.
{"molecule": "Hf(NMe2)3(OAc)", "what": "The cross section and rate for the ionisation of (acetato)tris(dimethylamido)hafnium by electrons, with its polarisability, in the gas", "formula": "C8H21HfN3O2", "ligands": {"NMe2": "dimethylamido", "OAc": "acetato"}, "about": "Each species is calculated as one molecule in vacuum, in its lowest form found. Molecules are chosen to fill series, and some have never been made.", "series": ["The ions of Hf(NMe2)3X, in the gas"], "method": {"structure": "The lowest form found of the neutral, a singlet, from starts that the learned potential OrbMol-v2 proposed. It was relaxed in ωB97X-D3(BJ), in PySCF.", "cross_section": "The binary-encounter-Bethe (BEB) model of Kim and Rudd (Phys. Rev. A 50, 3954), a formula with no fitted constant, on the binding and kinetic energies of Hartree–Fock orbitals from PySCF 2.15.1. Those are in def2-TZVP. The level with the largest share (79%) of the orbital that ωB97X-D3(BJ)'s ion lacks is moved to ωB97M-V's vertical ionisation energy, as is any that lies above that, and the others keep Hartree–Fock's energies, which are often too deep. The rates depend strongly on those levels, so they're rougher than the peak. It's the total over all the ions that a collision gives, but leaves out excitation followed by autoionisation. Orbitals of like energies are listed together. Atoms beyond Ne have that basis uncontracted, and SBKJC core potentials, after Huo and Kim (Chem. Phys. Lett. 319, 576). Ionisation from those cores is left out.", "on_G₀W₀'s_levels": "The same sum, on ωB97X-D3(BJ)'s orbitals in that basis, with their binding energies from PySCF's G₀W₀ (density-fitted, by analytic continuation), and with no level moved. Each estimates a band of the photoelectron spectrum, without spin–orbit coupling, though beyond about 20 eV a real band often breaks up into satellites. Levels that DFT puts deeper than 40 eV only keep DFT's energies, and are marked so. A level's make-up is Löwdin's, in the free atoms' orbitals.", "dipole_and_polarisability": "ωB97M-V without its VV10 term, in PySCF, with all electrons in x2c-TZVPPall and diffuse functions. The polarisability is the electronic part alone, from the dipole in small static fields."}, "checks_against_measurements": ["On 1 measured peak cross section of a transition metal's compound, BEB on Hartree–Fock's levels is off by 0.30 Å² (2.0%), but that is too few to judge. BEB on G₀W₀'s levels is off by 9.7%.", "The rates, and the cross sections away from the peak, aren't checked.", "On 23 measured first photoelectron bands of transition metals' compounds (mostly closed shells), G₀W₀ is off by a mean of 0.25 eV (2.6%) and at most 0.7 eV, which passes the limit of 5% that was set beforehand. Their deeper levels aren't checked.", "On 16 measured polarisabilities (of hydrides, halides, three metallocenes and OsO4), ωB97M-V is off by a mean of 0.31 Å³ (3.6%), which passes the limit of 6% that was set beforehand, as do its trends. It had no case like this one, so this counts as unchecked."], "vertical_ionisation_energy_eV": {"ωB97M-V": 7.62, "PBE0-D3(BJ)": 7.13, "r²SCAN-D4": 6.84, "B2GP-PLYP-D3(BJ)": 7.6}, "Hartree–Fock_orbitals_[binding_eV,kinetic_eV,electrons]": [[8.8, 40.8, 2, "moved to the ionisation energy"], [9.3, 39.1, 4], [12.0, 43.5, 4], [12.4, 41.1, 2], [12.9, 59.1, 2], [13.3, 34.5, 2], [13.3, 58.1, 2], [13.6, 52.4, 2], [13.7, 37.2, 4], [14.3, 27.5, 6], [15.2, 35.3, 2], [15.8, 34.1, 6], [16.0, 33.5, 2], [16.4, 27.5, 6], [16.8, 27.4, 4], [17.1, 28.3, 2], [17.7, 37.8, 2], [18.6, 47.1, 2], [18.7, 54.8, 2], [21.1, 59.6, 2], [22.1, 39.7, 6], [25.5, 36.7, 6], [27.8, 39.0, 2], [31.6, 47.0, 6], [36.2, 77.1, 2], [39.4, 67.3, 2], [44.6, 43.0, 6], [81.0, 33.1, 2], [306.4, 436.0, 16], [422.1, 601.9, 6], [559.5, 794.4, 4]], "BEB_cross_section_Å²": {"8 eV": 0.0789, "10 eV": 0.727, "12 eV": 1.7, "15 eV": 4.17, "20 eV": 10.9, "30 eV": 21.6, "50 eV": 31.1, "70 eV": 33.6, "100 eV": 33.3, "200 eV": 27.0, "500 eV": 16.1, "1000 eV": 9.82}, "its_peak": {"eV": 80, "Å²": 33.8}, "BEB_rate_coefficient_for_Maxwellian_electrons_m³_per_s": {"kT = 2 eV": {"value": 1e-15, "with_the_methods'_highest_and_lowest_ionisation_energies": [1e-15, 1.4e-15]}, "kT = 3 eV": {"value": 6.8e-15, "with_the_methods'_highest_and_lowest_ionisation_energies": [6.8e-15, 8.1e-15]}, "kT = 5 eV": {"value": 4.2e-14, "with_the_methods'_highest_and_lowest_ionisation_energies": [4.2e-14, 4.5e-14]}, "kT = 10 eV": {"value": 2.2e-13, "with_the_methods'_highest_and_lowest_ionisation_energies": [2.2e-13, 2.3e-13]}}, "on_G₀W₀'s_levels": {"G₀W₀_levels_[binding_eV,kinetic_eV,electrons,make-up]": [[7.8, 42.0, 2, "72% N 2p"], [8.3, 40.2, 4, "64% N 2p"], [10.8, 49.0, 4, "38% N 2p"], [11.1, 50.7, 2, "33% O 2p, 27% N 2p"], [11.4, 52.9, 2, "43% O 2p, 21% N 2p"], [11.4, 60.1, 2, "85% O 2p"], [12.0, 53.6, 2, "53% O 2p, 24% C 2p"], [12.5, 34.6, 2, "54% C 2p, 34% H 1s"], [12.8, 34.3, 4, "51% C 2p, 33% H 1s"], [13.5, 28.1, 6, "59% C 2p, 38% H 1s"], [14.0, 36.7, 2, "44% C 2p, 27% H 1s"], [14.6, 35.6, 6, "48% C 2p, 23% H 1s"], [14.8, 35.1, 2, "47% C 2p, 26% N 2p"], [15.0, 28.0, 6, "51% C 2p, 25% H 1s"], [15.4, 27.7, 4, "50% C 2p, 25% H 1s"], [15.7, 29.3, 2, "46% C 2p, 22% H 1s"], [16.1, 36.8, 2, "49% C 2p, 35% O 2p"], [16.4, 50.8, 4, "48% O 2p, 28% C 2p"], [18.5, 57.7, 2, "36% O 2p"], [19.6, 40.8, 6, "32% H 1s, 22% C 2p"], [22.5, 37.9, 6, "48% C 2s, 32% H 1s"], [24.3, 39.7, 2, "48% C 2s, 24% H 1s"], [26.8, 47.5, 6, "41% N 2s, 27% C 2s"], [30.2, 78.4, 2, "67% O 2s, 27% C 2p"], [33.3, 67.8, 2, "51% O 2s, 25% C 2s"], [40.3, 42.8, 6, "96% Hf 5p", "DFT's"], [72.4, 33.6, 2, "96% Hf 5s", "DFT's"], [280.3, 435.5, 16, "99% C 1s", "DFT's"], [391.1, 601.4, 6, "100% N 1s", "DFT's"], [523.0, 793.8, 4, "100% O 1s", "DFT's"]], "BEB_cross_section_Å²": {"8 eV": 0.0408, "10 eV": 1.09, "12 eV": 2.53, "15 eV": 6.14, "20 eV": 14.6, "30 eV": 26.8, "50 eV": 36.9, "70 eV": 39.3, "100 eV": 38.4, "200 eV": 30.7, "500 eV": 18.1, "1000 eV": 11.0}, "its_peak": {"eV": 76, "Å²": 39.3}, "BEB_rate_coefficient_for_Maxwellian_electrons_m³_per_s": {"kT = 2 eV": 1.5e-15, "kT = 3 eV": 9.7e-15, "kT = 5 eV": 5.6e-14, "kT = 10 eV": 2.8e-13}, "agreement": "Its first level, at 7.79 eV, is 2% above ωB97M-V's vertical ionisation energy. Its peak is 16% above that on Hartree–Fock's levels, and its rate at kT = 3 eV is 41% above theirs."}, "in_ωB97M-V": {"dipole_moment_D": 0.95, "mean_polarisability_Å³": 26.1}, "atoms_in_ωB97X-D3(BJ)_Å": "Hf 0.000 0.000 0.000; C -2.214 -0.770 -2.088; N -1.535 -1.061 -0.842; C -2.015 -2.287 -0.232; H -2.053 -1.566 -2.844; H -3.308 -0.676 -1.942; H -1.854 0.179 -2.514; H -1.517 -2.467 0.735; H -1.833 -3.171 -0.874; H -3.103 -2.241 -0.028; C 1.613 -2.358 1.085; N 1.679 -1.125 0.325; C 3.012 -0.870 -0.185; H 1.861 -3.243 0.466; H 2.312 -2.346 1.944; H 0.603 -2.512 1.499; H 3.351 -1.668 -0.876; H 3.755 -0.811 0.635; H 3.042 0.086 -0.729; C 0.973 0.609 -2.635; N 0.551 1.321 -1.442; C 0.627 2.757 -1.574; H 0.346 0.857 -3.514; H 2.027 0.824 -2.900; H 0.898 -0.486 -2.486; H 1.661 3.093 -1.788; H -0.013 3.126 -2.401; H 0.296 3.240 -0.644; O -0.766 -0.195 2.102; C -0.809 1.067 2.250; C -1.310 1.680 3.525; O -0.443 1.801 1.278; H -1.256 0.959 4.350; H -2.362 1.969 3.373; H -0.741 2.590 3.756", "run_times": ["ωB97X-D3(BJ) relaxations of a neutral species, with its vibrations, and its single points in four functionals and with spin–orbit coupling, and its ions at that structure, its Hartree–Fock orbitals and its dipole in small fields, in PySCF (35 atoms): 4,427 s on 16 vCPUs (AMD EPYC).", "ωB97X-D3(BJ) single points of a neutral and its cation, with the neutral's Hartree–Fock orbitals and G0W0 levels, in PySCF (35 atoms): 750 s on 32 vCPUs (AMD EPYC)."]}